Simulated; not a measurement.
{"formula": "HfNiIrAl", "space_group": "F-43m", "property": "relaxed structure and formation energy", "method": {"name": "r²SCAN", "program": "dft", "known_error": "On magnetic metals in our tests, it missed measured formation enthalpies by 0.08 eV per atom and volumes by 2% on average. Its competing phases and elements may have used any of our builds. Put on one zero, their energies agreed within 0.13 meV per atom in nine of ten, but about one magnetic run in fifty ended in another state."}, "notes": ["A learned potential took the relaxation's first steps, and DFT finished it. No distortion of lower symmetry was looked for, except any that an order of spins or orbitals brings, so the crystal may be unstable against one.", "The hull is built from a list of measured and predicted phases of these elements, in the same method. Most of those were relaxed by a learned potential and then loosely by DFT, which in a few left the potential's cell as it was.", "In our tests the cohesive energies of 22 transition metals missed by 0.4 eV per atom on average, and a compound carries its elements' errors in proportion.", "The formation energy is relative to hcp Hf, ferromagnetic fcc Ni, fcc Ir and fcc Al.", "Our list of phases has no other structure of this formula, so none was compared.", "r²SCAN can give a metal moments that are too large, or that the real one lacks, and can choose the wrong order."], "caution": "Some of these results are doubtful; see the notes after them.", "structure": {"cell": {"a": 6.195}, "sites": [["Hf", "4a", 0, 0, 0], ["Ni", "4c", 0.25, 0.25, 0.25], ["Ir", "4d", 0.75, 0.75, 0.75], ["Al", "4b", 0.5, 0.5, 0.5]], "relaxed_in": "r²SCAN", "before_relaxation": {"source": "a calculated one from the Alexandria database", "space_group": "F-43m", "cell": {"a": 6.236}, "sites": [["Hf", "4a", 0, 0, 0], ["Ni", "4c", 0.25, 0.25, 0.25], ["Ir", "4d", 0.75, 0.75, 0.75], ["Al", "4b", 0.5, 0.5, 0.5]]}}, "values": {"formation_energy_eV_per_atom": -0.856, "energy_above_hull_meV_per_atom": 9, "cohesive_energy_eV_per_atom": 6.29, "band_gap_eV": 0.0, "states_at_fermi_level_per_eV_per_atom": 0.05, "unenhanced_sommerfeld_coefficient_mJ_per_K2_per_mol_of_atoms": 0.11, "density_g_per_cm3": 12.75, "volume_Å3_per_atom": 14.86, "magnetic_order": "antiferromagnetic", "kind_of_order_is_decided_in_this_method": true, "net_moment_μB_per_formula_unit": 0.0, "formation_energy_with_spin_orbit_eV_per_atom": -0.855, "band_gap_with_spin_orbit_eV": 0.0, "states_at_fermi_level_with_spin_orbit_per_eV_per_atom": null, "dimensions_of_bonding": 3, "is_polar": false, "nearest_neighbours_Å": {"Hf–Ir": 2.68, "Hf–Ni": 2.68, "Ni–Al": 2.68}, "neighbours": {"Hf": "4 Ni at 2.68 Å, 4 Ir at 2.68 Å and 6 Al at 3.10 Å", "Ni": "4 Hf at 2.68 Å, 4 Al at 2.68 Å and 6 Ir at 3.10 Å", "Ir": "4 Hf at 2.68 Å, 4 Al at 2.68 Å and 6 Ni at 3.10 Å", "Al": "4 Ni at 2.68 Å, 4 Ir at 2.68 Å and 6 Hf at 3.10 Å"}, "lowest_mixture_of_other_formulas": [{"formula": "NiAl", "space_group": "Pm-3m", "share_of_atoms": 0.5, "formation_energy_eV_per_atom": -0.676, "structure_is_from": "the Materials Project"}, {"formula": "HfIr", "space_group": "Cmcm", "share_of_atoms": 0.5, "formation_energy_eV_per_atom": -1.053, "structure_is_by_analogy": true}], "energy_above_that_mixture_meV_per_atom": 9}, "notes_on_the_results": {"notes": ["The values with spin–orbit coupling rest on a further run, with no atom moved and the spins started along c. All the others leave it out. The states vary steeply with energy near the Fermi level, so their average can be far from the density at that level itself.", "The states at the Fermi level are averaged over about 0.1 eV. Its bands overlap so little that this average may be what gives it most of them, so they and the Sommerfeld coefficient are only rough.", "Any gap is under 0.05 eV, as the valence and conduction bands touch or nearly do.", "With spin–orbit coupling it has no gap, as the valence and conduction bands overlap by at least 0.03 eV."]}, "run_times": {"relaxation_and_ground_state": ["The learned potential PET-OMat, first guess at the structure, which DFT may not use (4 atoms): 12 s on 4 vCPUs (AMD EPYC).", "r²SCAN single point, 10 runs: from 5 s (4 atoms, 8×8×8 k-mesh, light settings) to 17 s (8 atoms, 256 k-points, spin-polarised, light settings) on 4 vCPUs (AMD EPYC), summing to 1.9 min.", "r²SCAN single point (8 atoms, 2,048 k-points, spin-polarised): 20 s on 16 vCPUs (AMD EPYC).", "r²SCAN relaxation, 4 runs (4 atoms): from 8 s (9×9×9 k-mesh, 2 steps) to 18 s (15×15×15 k-mesh, 4 steps) on 4 vCPUs (AMD EPYC), summing to 50 s.", "r²SCAN single point with band energies, 4 runs (8 atoms, 2,048 k-points, spin-polarised): from 23 s (bands at 58 k-points) to 44 s (bands at 665 k-points) on 16 vCPUs (AMD EPYC), summing to 2.0 min.", "r²SCAN single point with density of states (8 atoms, 196 k-points, 1,568-point k-mesh for the density of states, spin-polarised): 21 s on 16 vCPUs (AMD EPYC).", "r²SCAN+SOC single point with density of states (8 atoms, 196 k-points, 1,568-point k-mesh for the density of states): 64 s on 16 vCPUs (AMD EPYC).", "r²SCAN+SOC single point with band energies (8 atoms, 196 k-points, bands at 11 k-points): 22 s on 16 vCPUs (AMD EPYC).", "Together these used 78 vCPU-minutes."]}}